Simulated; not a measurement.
{"formula": "Zr4SnN3", "space_group": "P6_3/mmc", "property": "Bader charges", "method": {"name": "r²SCAN, with Bader's analysis of the density", "program": "our DFT code", "known_error": "In our tests on over 100 crystals, our DFT code's and VASP's mean charges of an element differed by 0.01 e in the median, and by about 0.3 e at most, in perchlorates, where our DFT code's match a calculation with all the electrons."}, "notes": ["Sites are numbered by element in the order of the structure's list, and are given only where an element's atoms differ by 0.05 e or more.", "A Bader charge is not an oxidation state: in a salt it's usually smaller, and in an alloy it also counts how the atoms share the space.", "Our own script averages the atoms' charges, and gives any maximum of the density on a bond between two like atoms of a non-metal or metalloid to those atoms.", "Electrons between the atoms, as in an electride, count as an atom's unless the density has a maximum there.", "The values leave out spin–orbit coupling."], "structure": {"cell": {"a": 3.269, "c": 25.316}, "sites": [["Zr", "4e", 0, 0, 0.1541], ["Zr", "4f", "1/3", "2/3", 0.0536], ["Sn", "2c", "1/3", "2/3", 0.25], ["N", "2a", 0, 0, 0], ["N", "4f", "1/3", "2/3", 0.6029]], "relaxed_in": "r²SCAN", "starting_structure": "a calculated one from the Open Quantum Materials Database"}, "values": {"mean_charges_e": {"Zr": 1.72, "Sn": -0.98, "N": -1.96}, "charges_of_unlike_sites_e": {"Zr1": 1.44, "Zr2": 2.0}, "mean_basin_volumes_Å3": {"Zr": 13.1, "Sn": 27.0, "N": 12.6}}, "ground_state": {"method": "r²SCAN", "program": "our DFT code", "energy_above_hull_meV_per_atom": 37, "magnetic_order": "none"}, "run_times": {"this_property": ["Our DFT code, r²SCAN single point with Bader charges (16 atoms, 450 k-points): 35 s on 4 vCPUs (AMD EPYC)."]}}